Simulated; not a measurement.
{"formula": "AlO(OH)", "space_group": "Pnma", "property": "the elastic constants, and the bulk, shear and Young's moduli", "method": {"name": "small strains, starting from the crystal as relaxed in revPBE", "program": "our DFT code", "run_in": "revPBE", "as_run": ["Our DFT code strained the relaxed crystal, in revPBE."], "in_general": "The cell is strained slightly along each independent direction, its atoms are relaxed, and the elastic constants are read from the stresses, in the ground state's own method and magnetic order. The moduli are Hill's means for a dense polycrystal at 0 K. They say how a perfect crystal gives at first, and nothing of when it yields or breaks. Our DFT code, VASP or ABINIT gives the forces and stresses, and our own scripts fit the constants to them. Outside our DFT code they also relax the atoms, and they correct VASP's stress for its cutoff."}, "notes": ["Our DFT code strained the relaxed crystal, in revPBE."], "structure": {"cell": {"a": 9.588, "b": 2.891, "c": 4.49}, "sites": [["Al", "4c", 0.1452, 0.25, 0.0492], ["O", "4c", 0.3021, 0.25, 0.7925], ["O", "4c", 0.4448, 0.25, 0.3078], ["H", "4c", 0.4107, 0.25, 0.0973]], "relaxed_in": "revPBE", "starting_structure": "a measured one from the Crystallography Open Database"}, "values": {"bulk_modulus_in_GPa": 128, "shear_modulus_in_GPa": 103, "Young's_modulus_in_GPa": 243}, "notes_on_the_results": {"notes": ["Elastic constants in GPa (atoms relaxed under strains of about 1%, x along a and y in the plane of a and b): C₁₁ = 273, C₁₂ = 85.5, C₁₃ = 51.9, C₂₂ = 347, C₂₃ = 36.3, C₃₃ = 215, C₄₄ = 87.1, C₅₅ = 101, C₆₆ = 112.", "A polycrystal, by Hill's mean: bulk modulus 128 GPa, shear modulus 103 GPa, Young's modulus 243 GPa, Poisson's ratio 0.18."]}, "run_times": {"this_calculation": ["Our DFT code, revPBE relaxation in a fixed cell for the elastic constants, 6 runs (16 atoms, 160 k-points): from 5 s (6 steps) to 8 s (5 steps) on 16 vCPUs (AMD EPYC), summing to 35 s.", "Our DFT code, revPBE relaxation in a fixed cell for the elastic constants (16 atoms, 160 k-points, 2 steps): 8 s on 4 vCPUs (AMD EPYC).", "Together these used 9.9 vCPU-minutes."]}}